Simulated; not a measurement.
{"formula": "LaFeSi2", "space_group": "Pnma", "property": "relaxed structure and formation energy", "method": {"name": "r²SCAN", "program": "dft", "known_error": "On magnetic metals in our tests, it missed measured formation enthalpies by 0.08 eV per atom and volumes by 2% on average. Its competing phases and elements may have used any of our builds. Put on one zero, their energies agreed within 0.13 meV per atom in nine of ten, but about one magnetic run in fifty ended in another state."}, "notes": ["A learned potential took the relaxation's first steps, and DFT finished it. No distortion of lower symmetry was looked for, except any that an order of spins or orbitals brings, so the crystal may be unstable against one.", "The hull is built from a list of measured and predicted phases of these elements, in the same method. Most of those were relaxed by a learned potential and then loosely by DFT, which in a few left the potential's cell as it was.", "In our tests the cohesive energies of 22 transition metals missed by 0.4 eV per atom on average, and a compound carries its elements' errors in proportion.", "The states at the Fermi level are averaged over about 0.1 eV.", "A label such as Si1 counts that element's sites, in the structure's order.", "The formation energy is relative to double hcp La, ferromagnetic bcc Fe and diamond Si.", "r²SCAN puts the magnetic metals Cr, Fe and Co too low in energy beside many of their compounds, so one that has been made can seem unstable, most of all where that element is among its competing phases. In our tests, the formation energies of CoSb, Co₂P, Zr₂Co, HfCo₂, FeGe, FeSi and Cr₃Si lay about 0.1 to 0.2 eV per atom above measured ones, but those of Pt's alloys with Cr or Fe (CrPt₃, FePt, FePt₃ and Fe₃Pt) lay about as far below.", "r²SCAN can give a metal moments that are too large, or that the real one lacks, and can choose the wrong order."], "values": {"formation_energy_eV_per_atom": -0.549, "energy_above_hull_meV_per_atom": 35, "cohesive_energy_eV_per_atom": 5.03, "band_gap_eV": 0.0, "states_at_fermi_level_per_eV_per_atom": 0.48, "unenhanced_sommerfeld_coefficient_mJ_per_K2_per_mol_of_atoms": 1.13, "density_g_per_cm3": 5.57, "volume_Å3_per_atom": 18.7, "magnetic_order": "antiferromagnetic", "kind_of_order_is_decided_in_this_method": true, "net_moment_μB_per_formula_unit": 0.0, "dimensions_of_bonding": 3, "is_polar": false, "nearest_neighbours_Å": {"Fe–Si": 2.36, "La–Si": 3.09}, "neighbours": {"La": "9 Si at 3.09 to 3.37 Å, 5 Fe (2 at 3.24, 2 at 3.53 and 1 at 3.60 Å) and 4 La (2 at 3.91 and 2 at 3.95 Å) [1 more Si at 3.98 Å]", "Fe": "5 Si at 2.36 to 2.50 Å, 2 Fe at 3.06 Å and 2 La at 3.24 Å", "Si1": "3 Fe (1 at 2.36 and 2 at 2.44 Å), 2 Si at 2.48 Å and 4 La (2 at 3.12, 1 at 3.14 and 1 at 3.37 Å) [1 more La at 3.98 Å]", "Si2": "2 Fe at 2.47 and 2.50 Å, 2 Si at 2.48 Å and 5 La (2 at 3.09, 2 at 3.11 and 1 at 3.23 Å)"}, "lowest_mixture_of_other_formulas": [{"formula": "La6Si11", "space_group": "P2_1/c", "share_of_atoms": 0.5, "formation_energy_eV_per_atom": -0.733, "structure_is_by_analogy": true}, {"formula": "LaFe3Si2", "space_group": "P6_3/mmc", "share_of_atoms": 0.441, "formation_energy_eV_per_atom": -0.456, "structure_is_from": "Alexandria"}, {"formula": "FeSi", "space_group": "P2_13", "share_of_atoms": 0.059, "formation_energy_eV_per_atom": -0.276, "structure_is_from": "the Materials Project"}], "energy_above_that_mixture_meV_per_atom": 35}, "structure": {"cell": {"a": 7.261, "b": 3.95, "c": 10.43}, "sites": [["La", "4c", 0.1444, 0.25, 0.1268], ["Fe", "4c", 0.5018, 0.25, 0.8879], ["Si", "4c", 0.1871, 0.25, 0.4265], ["Si", "4c", 0.177, 0.25, 0.8182]], "relaxed_in": "r²SCAN", "before_relaxation": {"source": "a calculated one from the Alexandria database", "space_group": "Pnma", "cell": {"a": 6.966, "b": 4.077, "c": 10.149}, "sites": [["La", "4c", 0.1581, 0.25, 0.1206], ["Fe", "4c", 0.4928, 0.25, 0.8883], ["Si", "4c", 0.1635, 0.25, 0.4196], ["Si", "4c", 0.1663, 0.25, 0.8118]]}}, "notes_on_the_results": {"notes": ["Another structure of this formula, one from the Materials Project in space group Cmcm, lies 31 meV per atom below the crystal. That structure has a formation energy of −0.580 eV per atom and 18.6 Å³ per atom, and is listed with 8 atoms in its primitive cell. On its own mesh of k-points, that structure's gap is zero in r²SCAN. The Materials Project or the COD lists a sample in that space group."]}, "run_times": {"relaxation_and_ground_state": ["The learned potential PET-OMat, first guess at the structure, which DFT may not use (16 atoms): 6 s on 4 vCPUs (Intel Xeon).", "r²SCAN single point, 2 runs (16 atoms): 20 s (144 k-points, light settings) and 30 s (36 k-points, spin-polarised) on 4 vCPUs (Intel Xeon).", "r²SCAN single point, 19 runs (spin-polarised): from 7 s (16 atoms, 144 k-points, light settings) to 41 s (32 atoms, 90 k-points, light settings) on 16 vCPUs, summing to 6.7 min.", "r²SCAN relaxation, 3 runs (16 atoms): from 15 s (120 k-points, spin-polarised, 5 steps) to 29 s (144 k-points, spin-polarised, 10 steps) on 16 vCPUs, summing to 67 s.", "r²SCAN single point with band energies (16 atoms, 320 k-points, bands at 234 k-points, spin-polarised): 79 s on 16 vCPUs (Intel Xeon).", "Together these used 2.5 vCPU-hours."]}}